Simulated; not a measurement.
{"formula": "LaScNpO6", "space_group": "P-31c", "property": "Mössbauer parameters", "of": {"nucleus": "237Np"}, "method": {"name": "r²SCAN", "program": "dft", "known_error": "In our tests its isomer shifts missed 6 measured ones by 6 mm/s on average, of a range of 92."}, "notes": ["The parameters are for atoms at rest. They are calculated with harder PAW data than usual. Velocities are for the γ ray of 59.54 keV. They are calculated without the U, on the structure and in the magnetic order that r²SCAN+U gave. The coupling is eQVzz, for the ground level's tabulated quadrupole moment Q of +3886 mb (Stone, IAEA, INDC(NDS)-0833, 2021).", "The isomer shift is against NpAl₂, from the density at the nucleus by a straight line that is fitted to the measured shifts of 6 sites. So few sites, of which only one is in a metal, make the known error itself unsure. The one of Np(VI) was missed by 16 mm/s when it was left out of the fit. We haven't compared this nucleus's calculated couplings with measured ones.", "Spin–orbit coupling is left out, which can move the gradients at and beside Np. In our tests it moved some heavy elements' by next to nothing, and Bi's in Bi₂Se₃ by over half.", "The gradients are those of the magnetic state, whose order, uneven filling of the orbitals or slight distortion can give a site a gradient or an asymmetry that the structure's symmetry forbids.", "The line was fitted to shifts from −57 to +35 mm/s, so one outside that range may be further off.", "The remaining notes are on the crystal's structure and ground state.", "The ground state's moments on neptunium are the spins alone, without the orbital moments that spin–orbit coupling brings. The real moments on neptunium, and their order, may be quite different, or they may vanish.", "With spin–orbit coupling a gap in r²SCAN+U is usually too narrow, so it needn't be nearer the real one than the gap without.", "r²SCAN+U can choose the wrong magnetic order, or give one to a crystal that really has none."], "caution": "The crystal's structure or ground state is in some doubt; see the notes after the results.", "values": {"sites": {"Np": {"isomer_shift_mm_per_s": -62, "quadrupole_coupling_mm_per_s": null}}}, "structure": {"cell": {"a": 5.547, "c": 10.132}, "sites": [["La", "2b", 0, 0, 0], ["Sc", "2c", "1/3", "2/3", 0.25], ["Np", "2d", "2/3", "1/3", 0.25], ["O", "12i", 0.0066, 0.3645, 0.6416]], "relaxed_in": "r²SCAN+U (U = 1 eV on Np)", "starting_structure": "a calculated one from the Alexandria database"}, "ground_state": {"method": "r²SCAN+U", "program": "dft", "energy_above_hull_meV_per_atom": 17, "magnetic_order": "ferromagnetic", "kind_of_order_is_decided_in_this_method": false}, "notes_on_the_results": {"notes": ["At Np the calculation gives a quadrupole coupling eQVzz of +60.21 mm/s, from Vzz = +30.8 along c and η = 0, with Vzz in 10²¹ V/m².", "No quadrupole coupling is given as a value, since the f shell may be partly filled, and this calculation can't be relied on for which of its orbitals are filled.", "No hyperfine field is given, since at Np it usually comes mostly from the 5f electrons' orbital moment, which needs spin–orbit coupling.", "The remaining notes are on the crystal's structure and ground state.", "The magnetic order is undecided, since the lowest states are too close to rank with confidence.", "The gap depends on the order: in r²SCAN+U and on the same k-points, another state, with opposed spins and no net moment, has a gap that is 0.10 eV wider.", "The electrons with a U may settle in several states, and this is the lowest that a search found in this cell."]}, "run_times": {"this_property": ["r²SCAN single point (18 atoms, 48 k-points, spin-polarised): 39 s on 4 vCPUs (Intel Xeon).", "r²SCAN single point (18 atoms, 196 k-points, spin-polarised): 30 s on 16 vCPUs (Intel Xeon).", "r²SCAN single point with electric field gradients (18 atoms, 196 k-points, spin-polarised, 800 eV cutoff): 21 s on 16 vCPUs (AMD EPYC).", "Together these used 16 vCPU-minutes."]}}